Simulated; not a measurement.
{"formula": "LiAgInF5", "space_group": "C2/c", "property": "orbital make-up of the electronic states", "method": {"name": "r²SCAN, with Löwdin's projections of the states", "program": "our DFT code", "known_error": "In our tests on 61 crystals, our DFT code and VASP agreed within 0.05 eV on a centre and 1 point on a share nine times in ten, but another choice of orbitals often changes a share by 10 to 60% of itself, and typically moves a centre by 0.1 eV, or by 0.3 for an early metal's d and 0.7 for a metal's p."}, "notes": ["Our DFT code projects the states on free atoms' orbitals, made orthogonal by Löwdin's method, and our own script averages over energy, so counts and shares are approximate.", "A shell's centre is the mean energy of the middle 80% of its filled states, over all its element's atoms, and its marks are the means around their 10% and 90% points. Its count includes its share of the bonds, so a formally empty shell has one too.", "What a shell has below the lowest energy that is counted, as in the 2s bands of N, O and F, is left out, so its count can be short.", "Energies are from the valence-band top, and states are counted down to −12 eV, or −17 for In 5s. A shell may have gaps between its marks, so its centre is a mean and needn't be a level. Weight in a distant band can pull a mark far out, and the centre too.", "The shares of the highest filled and the lowest empty state are means over any states that are degenerate with them. Those within 0.3 eV can differ, since a flatter band nearby can outweigh that state.", "These states are calculated without spin–orbit coupling, which would split In 5p.", "The remaining notes are on the crystal's structure and ground state.", "r²SCAN puts Cu's and Ag's filled d levels too high, so such a compound's gap is typically 1 to 2 eV too narrow, and can close."], "caution": "Some of these results are doubtful; see the notes after them.", "values": {"filled_shells": {"Ag 4d": {"electrons_per_atom": 10.0, "centre_eV": -0.59, "lower_mark_eV": -2.0, "upper_mark_eV": -0.1}, "In 5s": {"electrons_per_atom": 0.4, "centre_eV": -6.36, "lower_mark_eV": -6.7, "upper_mark_eV": -5.1}, "In 5p": {"electrons_per_atom": 0.5, "centre_eV": -4.67, "lower_mark_eV": -5.6, "upper_mark_eV": -3.4}, "F 2p": {"electrons_per_atom": 5.6, "centre_eV": -3.64, "lower_mark_eV": -5.2, "upper_mark_eV": -2.7}}, "shares_within_0.3_eV_of_the_valence_band_top_percent": {"Ag 4d": 83, "F 2p": 16, "the rest": 1}, "shares_within_0.3_eV_of_the_conduction_band_bottom_percent": {"In 5s": 21, "F 2p": 8, "Ag 4d": 1, "In 5p": 1, "the rest": 69}, "shares_of_the_highest_filled_state_percent": {"Ag 4d": 81, "F 2p": 18, "the rest": 1}, "shares_of_the_lowest_empty_state_percent": {"In 5s": 20, "F 2p": 6, "Ag 4d": 1, "the rest": 72}}, "structure": {"cell": {"a": 6.747, "b": 9.429, "c": 7.725, "beta": 112.38}, "sites": [["Li", "4e", 0, 0.3135, 0.25], ["Ag", "4e", 0, 0.6492, 0.25], ["In", "4a", 0, 0, 0], ["F", "4e", 0, 0.9115, 0.25], ["F", "8f", 0.1195, 0.1919, 0.1274], ["F", "8f", 0.187, 0.435, 0.4258]], "relaxed_in": "r²SCAN", "starting_structure": "a calculated one from the Alexandria database"}, "ground_state": {"method": "r²SCAN", "program": "our DFT code", "energy_above_hull_meV_per_atom": 25, "magnetic_order": "none"}, "notes_on_the_results": {"notes": ["The rest of the states lies in shells that aren't named, such as most elements' outer s, or in no orbital, as between the atoms. At the conduction-band bottom it is so large that the named shells are a poor description. Most metals' empty p shells aren't projected on, so their neighbours' counts and shares take in part of that weight."]}, "run_times": {"this_property": ["Our DFT code, r²SCAN single point with density of states (16 atoms, 100 k-points, 968-point k-mesh for the density of states): 41 s on 16 vCPUs (Intel Xeon)."]}}